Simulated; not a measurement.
{"material": "amorphous SiO₂/largely crystalline HfO₂ with an oxide layer of 75% Ba and 25% Cs", "family": "dipole layers between amorphous silica and largely crystalline hafnia", "design": {"dopant": "Ba", "codopant": "Cs", "share": 25}, "added_cations_1e14_per_cm2": {"Ba": 5.44, "Cs": 1.81}, "method": "Learned potentials made this structure. NEP89 quenched the two films, and PET-MAD relaxed them, and then, with every mass set to 25 u, melted the middle of the stack at 5000 K, held it at 3200 K for 4.5 ps, cooled it to 1400 K in 9 ps and then to 100 K, and relaxed it. r²SCAN at 500 eV (PAW, Γ point, dipole correction) then relaxed it for up to 12 steps, towards 0.12 eV/Å. Atoms tagged 0 stayed where the potentials put them, and those tagged 2 moved as one body. The undoped stacks' and crystalline oxides' values were calculated beforehand in the DFT code, with the same PAW files. A threshold shift is the vacuum step of a blank, which is the same stack with a layer of HfO₂, less this stack's.", "check_against_measurements": "This method missed its check: for six elements, differences between mean shifts were 0.32 V off, where 0.25 was allowed and predicting no change gives 0.44. That supports a large change's direction, and not its size. The other quantities are unchecked. No measured shift was compared for Ba. No measured shift was compared for Cs.", "limits": "There is no silicon channel, gate metal or fixed charge, and the layer was put at the interface by hand. The potentials have no explicit long-range electrostatics. PET-MAD's energies favour large dipoles more than r²SCAN's do, so it probably exaggerates differences between layers. The slab's free faces can set its gap. The melt's height is fixed by an assumed volume for each oxide, which the added thickness mostly repeats.", "note": "This is one small glass. Its step scatters from glass to glass by 0.6 to 1.2 V, depending on the layer, so only the mean of many is a prediction. A state's shares are as the DFT code divides it among the atoms, and another division would give other shares.", "zero_of_the_shifts": "The blank only adds HfO₂ to HfO₂, which should shift nothing, yet its vacuum step lies 0.26 ± 0.05 V from that of the stack with no layer, for an unknown cause. So the zero of these shifts is unsure by about that much, and those from the blank were mostly more negative than the measured ones.", "threshold_shift_of_all_cells_V": {"mean": -1.542, "standard_error": 0.089, "cells": 127, "mean_from_the_stack_with_no_layer": -1.273}, "r2SCAN": {"vacuum_step_hafnia_less_silica_eV": -0.461, "slab_gap_eV": 0.323, "highest_filled_state_shares": {"O": 0.49, "Si": 0.04, "Hf": 0.09, "Cs": 0.18, "Ba": 0.19}, "lowest_empty_state_shares": {"O": 0.39, "Si": 0.0, "Hf": 0.6, "Cs": 0.0, "Ba": 0.0}, "threshold_shift_V": -1.127, "largest_force_left_eV_per_angstrom": 0.15, "dopants": {"Ba": {"effective_coordination_number": 4.7, "oxygen_bond_angstrom": 2.648, "share_of_its_oxygens_on_Si": 0.33, "share_of_its_oxygens_on_Hf": 0.57}, "Cs": {"effective_coordination_number": 4.57, "oxygen_bond_angstrom": 3.0, "share_of_its_oxygens_on_Si": 0.89, "share_of_its_oxygens_on_Hf": 0.11}}, "Si_O_Si_bridges": 46, "oxygens_on_one_Si": 4, "O_O_bonds": 1}, "structure_from_the_learned_potentials": {"cell_angstrom": [10.5, 10.5, 30.0], "elements": "O Si O O Si O O O O O O O Si Si O O Si Si O O Si O O O O O O Si Si O Si Si O Si Si Si O Si O O O Si Si O O O O O Si Si O O Si Si O O O O O O Si O O O O Si O O O O Si O O O O Hf O O Hf O O O O O O O Hf O O O O O O Hf O O O O Hf O O O Hf Hf O O Hf Hf O O O O O O O O Hf O Hf O Hf Hf O Hf O Hf O Hf O Hf Hf O Hf O O Hf O Hf Hf O O Hf O Hf O O Cs Ba O Ba O O Ba O Cs Ba Ba Ba O", "tags": "111010100010011100000100100111111011000101011111000100100001010010110010122222112211112221212122112212111122211111121222122221212111212122211211111111111111111", "positions_angstrom": [[0.211, 6.386, 11.155], [1.352, 7.48, 11.636], [9.085, 2.788, 11.744], [10.174, 3.996, 5.283], [5.868, 1.624, 13.166], [6.128, 1.006, 5.761], [5.473, 1.212, 10.151], [4.032, 7.667, 8.384], [0.287, 7.834, 7.599], [8.171, 8.088, 7.949], [4.756, 0.55, 12.523], [9.475, 1.37, 5.674], [5.433, 10.312, 6.655], [3.523, 4.386, 9.567], [9.87, 8.738, 9.92], [9.413, 0.146, 11.654], [9.619, 8.668, 8.349], [2.504, 10.096, 6.917], [2.319, 4.42, 5.662], [2.261, 8.677, 6.115], [0.765, 8.012, 6.055], [7.048, 7.006, 10.079], [1.303, 0.606, 6.544], [10.314, 9.224, 5.444], [8.462, 8.098, 12.036], [5.412, 8.695, 6.338], [7.575, 3.194, 5.585], [2.266, 5.118, 13.241], [5.184, 10.408, 11.081], [4.9, 4.882, 10.337], [6.897, 7.816, 11.522], [8.401, 1.425, 11.442], [10.336, 4.146, 9.852], [4.936, 7.294, 7.08], [4.525, 3.834, 11.577], [0.863, 4.943, 10.796], [6.409, 2.52, 7.887], [6.594, 1.3, 8.949], [6.242, 6.45, 7.527], [2.224, 5.237, 10.0], [8.523, 5.543, 8.507], [9.612, 9.078, 11.485], [10.264, 0.127, 6.328], [7.958, 1.3, 9.819], [3.442, 3.052, 10.579], [3.746, 4.623, 12.752], [6.214, 6.925, 12.633], [6.38, 9.33, 11.202], [9.132, 2.937, 5.992], [0.816, 5.0, 5.915], [6.099, 10.469, 8.138], [2.175, 7.849, 10.309], [6.217, 2.586, 6.262], [9.75, 4.507, 8.381], [2.181, 6.729, 12.82], [9.269, 3.171, 7.596], [0.504, 5.069, 7.513], [4.152, 6.164, 6.204], [0.719, 6.55, 5.351], [3.972, 9.52, 10.526], [3.755, 4.588, 6.434], [1.173, 4.317, 12.276], [2.544, 9.824, 8.509], [3.454, 4.271, 7.998], [0.543, 8.742, 12.226], [7.463, 6.754, 8.52], [5.693, 3.075, 12.343], [7.257, 1.073, 12.553], [3.888, 0.28, 6.514], [4.923, 3.544, 5.936], [3.228, 8.653, 9.404], [9.679, 10.195, 7.791], [3.957, 0.745, 21.058], [2.759, 2.48, 22.697], [0.033, 2.472, 22.892], [4.163, 7.722, 23.187], [2.791, 0.724, 24.648], [8.043, 0.724, 24.648], [10.335, 4.397, 19.288], [6.335, 9.548, 18.908], [0.027, 5.969, 22.896], [8.037, 4.223, 24.662], [0.712, 4.28, 17.547], [6.656, 4.162, 20.539], [1.493, 0.999, 20.319], [6.504, 7.764, 20.712], [9.41, 4.219, 23.187], [2.787, 4.221, 24.657], [0.352, 0.717, 24.706], [1.46, 4.012, 20.44], [2.75, 5.966, 22.7], [7.956, 5.272, 15.143], [8.0, 5.967, 22.702], [7.62, 5.99, 20.589], [8.01, 2.483, 22.701], [0.034, 9.467, 22.888], [6.534, 2.244, 18.858], [3.563, 7.728, 20.836], [1.501, 2.472, 24.279], [8.04, 7.72, 24.652], [1.014, 9.185, 19.549], [5.598, 7.727, 24.717], [5.096, 7.784, 18.979], [10.371, 0.58, 19.139], [1.051, 6.341, 19.568], [9.13, 4.238, 21.066], [4.163, 4.223, 23.186], [6.752, 2.475, 24.284], [5.279, 9.471, 22.895], [5.517, 4.093, 17.037], [9.15, 0.709, 21.008], [8.964, 5.934, 19.022], [9.08, 7.728, 21.004], [3.975, 4.222, 21.03], [9.361, 2.527, 19.086], [0.348, 7.72, 24.712], [5.282, 4.237, 18.945], [5.603, 0.723, 24.709], [9.415, 7.718, 23.184], [5.596, 4.223, 24.716], [7.704, 9.456, 20.59], [4.169, 0.725, 23.183], [2.788, 7.72, 24.654], [6.747, 5.972, 24.287], [5.284, 2.476, 22.894], [7.881, 2.459, 20.565], [5.276, 5.975, 22.901], [2.636, 9.637, 20.555], [2.757, 9.47, 22.699], [2.69, 5.813, 20.584], [10.154, 7.772, 19.167], [6.342, 6.075, 18.91], [1.5, 9.467, 24.279], [3.782, 5.813, 18.909], [8.009, 9.47, 22.7], [2.762, 2.515, 20.629], [0.346, 4.219, 24.713], [9.42, 0.719, 23.182], [6.75, 9.472, 24.281], [0.548, 0.977, 17.398], [8.983, 9.52, 18.969], [1.496, 5.967, 24.283], [6.617, 0.72, 20.905], [5.289, 0.721, 19.428], [3.835, 9.655, 18.979], [2.217, 4.887, 14.795], [4.196, 9.587, 15.1], [2.173, 2.59, 16.615], [7.334, 4.093, 14.49], [7.579, 2.563, 16.459], [5.714, 1.676, 14.727], [5.07, 7.632, 17.028], [1.936, 6.435, 16.912], [3.894, 2.424, 18.947], [1.092, 1.332, 10.087], [8.338, 5.038, 12.431], [7.824, 7.072, 16.821], [5.269, 5.44, 14.922], [10.27, 7.596, 17.238]]}, "structure_after_r2SCAN": {"cell_angstrom": [10.5, 10.5, 30.0], "elements": "O Si O O Si O O O O O O O Si Si O O Si Si O O Si O O O O O O Si Si O Si Si O Si Si Si O Si O O O Si Si O O O O O Si Si O O Si Si O O O O O O Si O O O O Si O O O O Si O O O O Hf O O Hf O O O O O O O Hf O O O O O O Hf O O O O Hf O O O Hf Hf O O Hf Hf O O O O O O O O Hf O Hf O Hf Hf O Hf O Hf O Hf O Hf Hf O Hf O O Hf O Hf Hf O O Hf O Hf O O Cs Ba O Ba O O Ba O Cs Ba Ba Ba O", "tags": "111010100010011100000100100111111011000101011111000100100001010010110010122222112211112221212122112212111122211111121222122221212111212122211211111111111111111", "positions_angstrom": [[0.177, 6.346, 11.133], [1.329, 7.441, 11.581], [9.144, 2.794, 11.806], [10.174, 3.996, 5.283], [5.974, 1.677, 13.09], [6.128, 1.006, 5.761], [5.458, 1.212, 10.119], [4.032, 7.667, 8.384], [0.287, 7.834, 7.599], [8.171, 8.088, 7.949], [4.791, 0.618, 12.517], [9.475, 1.37, 5.674], [5.433, 10.312, 6.655], [3.472, 4.37, 9.581], [9.842, 8.658, 9.912], [9.483, 0.161, 11.532], [9.619, 8.668, 8.349], [2.504, 10.096, 6.917], [2.319, 4.42, 5.662], [2.261, 8.677, 6.115], [0.765, 8.012, 6.055], [7.056, 7.005, 10.065], [1.303, 0.606, 6.544], [10.314, 9.224, 5.444], [8.412, 8.162, 12.034], [5.412, 8.695, 6.338], [7.575, 3.194, 5.585], [2.204, 5.121, 13.261], [5.17, 10.43, 11.079], [4.799, 4.958, 10.378], [6.868, 7.857, 11.476], [8.475, 1.455, 11.364], [10.281, 4.102, 9.849], [4.936, 7.294, 7.08], [4.516, 3.868, 11.607], [0.805, 4.882, 10.799], [6.409, 2.52, 7.887], [6.594, 1.3, 8.949], [6.242, 6.45, 7.527], [2.143, 5.18, 9.967], [8.523, 5.543, 8.507], [9.599, 9.076, 11.45], [10.264, 0.127, 6.328], [7.978, 1.368, 9.766], [3.448, 3.046, 10.6], [3.691, 4.521, 12.849], [6.148, 6.966, 12.549], [6.362, 9.346, 11.074], [9.132, 2.937, 5.992], [0.816, 5.0, 5.915], [6.099, 10.469, 8.138], [2.143, 7.831, 10.254], [6.217, 2.586, 6.262], [9.75, 4.507, 8.381], [2.22, 6.689, 12.707], [9.269, 3.171, 7.596], [0.504, 5.069, 7.513], [4.152, 6.164, 6.204], [0.719, 6.55, 5.351], [3.926, 9.541, 10.57], [3.755, 4.588, 6.434], [1.141, 4.284, 12.287], [2.544, 9.824, 8.509], [3.454, 4.271, 7.998], [0.514, 8.698, 12.194], [7.463, 6.754, 8.52], [5.766, 3.118, 12.242], [7.276, 1.042, 12.377], [3.888, 0.28, 6.514], [4.923, 3.544, 5.936], [3.22, 8.668, 9.415], [9.679, 10.195, 7.791], [3.547, 1.451, 21.095], [2.312, 3.188, 22.754], [-0.414, 3.18, 22.948], [3.716, 8.43, 23.244], [2.344, 1.431, 24.704], [7.596, 1.432, 24.705], [9.945, 5.096, 19.36], [5.903, 10.216, 19.008], [-0.42, 6.676, 22.953], [7.59, 4.931, 24.719], [0.26, 4.938, 17.605], [6.25, 4.86, 20.604], [1.151, 1.748, 20.157], [6.089, 8.463, 20.845], [8.963, 4.927, 23.244], [2.34, 4.928, 24.714], [-0.095, 1.425, 24.763], [1.073, 4.709, 20.491], [2.303, 6.674, 22.756], [7.693, 5.593, 15.071], [7.553, 6.674, 22.758], [7.229, 6.692, 20.666], [7.563, 3.19, 22.758], [-0.414, 10.175, 22.945], [6.162, 2.966, 18.916], [3.142, 8.43, 20.889], [1.054, 3.179, 24.336], [7.593, 8.428, 24.709], [0.558, 9.884, 19.652], [5.151, 8.434, 24.774], [4.705, 8.466, 19.061], [9.898, 1.243, 19.228], [0.638, 7.036, 19.623], [8.716, 4.969, 21.149], [3.716, 4.931, 23.243], [6.305, 3.182, 24.341], [4.832, 10.179, 22.952], [5.479, 4.928, 17.085], [8.741, 1.4, 21.085], [8.554, 6.615, 19.088], [8.674, 8.41, 21.073], [3.558, 4.932, 21.132], [8.959, 3.241, 19.214], [-0.099, 8.428, 24.768], [4.976, 4.915, 18.92], [5.156, 1.431, 24.766], [8.968, 8.426, 23.241], [5.149, 4.931, 24.772], [7.26, 10.139, 20.649], [3.722, 1.433, 23.24], [2.341, 8.428, 24.711], [6.3, 6.68, 24.344], [4.837, 3.183, 22.951], [7.45, 3.166, 20.614], [4.829, 6.682, 22.957], [2.228, 10.35, 20.562], [2.31, 10.178, 22.755], [2.297, 6.507, 20.602], [9.731, 8.445, 19.169], [5.949, 6.793, 19.049], [1.052, 10.175, 24.336], [3.378, 6.447, 18.937], [7.562, 10.178, 22.756], [2.401, 3.232, 20.658], [-0.102, 4.926, 24.77], [8.973, 1.427, 23.238], [6.303, 10.18, 24.338], [-0.267, 1.635, 17.411], [8.534, 10.171, 19.043], [1.049, 6.675, 24.34], [6.207, 1.432, 20.924], [4.883, 1.429, 19.404], [3.399, 10.349, 18.996], [2.072, 5.094, 14.832], [4.083, 10.365, 15.56], [1.586, 3.029, 16.705], [6.951, 4.466, 14.48], [7.402, 3.027, 16.506], [5.991, 1.798, 14.645], [4.75, 8.238, 17.156], [1.51, 6.998, 16.822], [3.538, 3.206, 18.986], [1.617, 1.199, 12.023], [8.271, 5.068, 12.517], [7.41, 7.406, 16.828], [5.012, 6.017, 14.799], [9.864, 8.188, 17.268]]}, "run_times": ["melt and quench of 2 cells with the learned potential PET-MAD, 64 runs (159 atoms): 1,975 to 6,452 s each on 4 vCPUs (AMD EPYC, Intel Xeon).", "r²SCAN relaxation, 127 runs (159 atoms): 155 to 1,009 s each on 16 vCPUs (AMD EPYC, Intel Xeon).", "HSE06 single point, 4 runs (159 atoms): 439 to 896 s each on 16 vCPUs (AMD EPYC, Intel Xeon).", "r²SCAN relaxation (159 atoms): 468 s on 16 vCPUs (AMD EPYC)."]}